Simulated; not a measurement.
{"formula": "Cs3VOF5", "space_group": "I4mm", "property": "band gap", "method": {"name": "HSE06, without phonons or spin–orbit coupling", "program": "dft", "known_error": "In our tests on seven magnetic oxides of Ti or V, HSE06's gap was 0.9 to 2.2 eV wider than the measured one."}, "notes": ["Excitations within a partly filled d shell can absorb light far below this gap.", "Coordinates of k are in the reciprocal axes of the conventional cell.", "The remaining notes are on the crystal's structure and ground state.", "r²SCAN+U can choose the wrong magnetic order, or give one to a crystal that really has none.", "A U can give moments to a compound with one d electron that really has none, as it does the metal SrVO₃, and VO₂, whose ions really pair."], "caution": "The crystal's structure or ground state is in some doubt; see the notes after the results.", "structure": {"cell": {"a": 6.681, "c": 9.385}, "sites": [["Cs", "2a", 0, 0, 0], ["Cs", "4b", 0, 0.5, 0.2464], ["V", "2a", 0, 0, 0.4895], ["O", "2a", 0, 0, 0.3141], ["F", "2a", 0, 0, 0.7049], ["F", "8c", 0.204, 0.204, 0.5135]], "relaxed_in": "r²SCAN+U (U = 1 eV on V)", "starting_structure": "a calculated one from the Open Quantum Materials Database"}, "values": {"band_gap_eV": 4.13, "gap_type": "direct", "valence_top_at": "zone-boundary point k = (0.5, 0.5, 0)", "conduction_bottom_at": "zone-boundary point k = (0.5, 0.5, 0)", "least_direct_gap_eV": 4.13, "sizes_of_the_largest_moments_within_atomic_spheres_μB": {"V": 0.74}}, "ground_state": {"method": "r²SCAN+U", "program": "dft", "energy_above_hull_meV_per_atom": 0, "band_gap_eV": 2.31, "magnetic_order": "ferromagnetic", "kind_of_order_is_decided_in_this_method": false}, "notes_on_the_results": {"notes": ["Both edges belong to the majority spin.", "The remaining notes are on the crystal's structure and ground state.", "The magnetic order is undecided, since the lowest states are too close to rank with confidence.", "The gap depends on the order: in r²SCAN+U and on the same k-points, another state, with opposed spins and no net moment, has a gap that is 0.08 eV wider."]}, "run_times": {"this_property": ["HSE06 single point with band energies (10 atoms, 45 k-points, bands at 4 k-points, spin-polarised): 70 s on 16 vCPUs (Intel Xeon)."]}}